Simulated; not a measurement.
{"material": "amorphous Si₇₅B₁₆Zr₉ oxynitride with 25% N", "family": "silicate glasses and oxynitrides", "design": {"base": "Si", "second": "B", "second_percent": 16, "third": "Zr", "third_percent": 9, "fourth": null, "fourth_percent": 0, "nitrogen": 25}, "nominal_atomic_percent": {"B": 5.91, "N": 15.76, "O": 47.29, "Si": 27.71, "Zr": 3.33}, "method": "One cell of this glass, which learned potentials quenched from the melt and DFT then relaxed. One cell's values scatter about the glass's. Springs kept the hot anions from pairing. So fast a quench leaves more disorder than a real glass has, and the composition may really crystallise or unmix. VASP then calculated the cells in r²SCAN+rVV10 at one k-point, without spin. A cell counts as relaxed if no force is over 0.15 eV/Å. A learned potential proposes how the ions follow a strain or a field, and directions in which it slides are pinned. That can leave one cell's modulus a fifth too high. The moduli are Voigt's averages, an upper bound. Neighbours are counted within 1.32 times the cation's usual distance to its three nearest anions, and their means are over the cations. The mean bond length averages each kind of bond's median. The formation energy is from the elements' crystals and molecules, whose runs had their own cutoff and k-meshes, with no correction. The electrons' responses are plain r²SCAN's. The spectrum is of independent electrons on a finer mesh, with the empty bands raised by HSE06's shift. Tauc's line is fitted where α is 30,000 to 200,000 per cm, and no gap is given where it ends well below the cells' lowest transitions. The index is at 633 nm, from ε∞ in a finite field, with that spectrum's dispersion.", "check_against_measurements": {"summary": "Against measurements on dense films and bulk glasses of oxides and oxynitrides, this method's mean error, and its root-mean-square error in a change, were: density 1% low and 5% (45 cases); Young's modulus 18% low and 21% (29 cases); index 1% high and 3% (34 cases); dielectric constant κ 3% low and 37% (76 cases); Tauc gap 13% low and 23% (31 cases, and 1 with no value). Over amorphous materials of all sorts, they were 1% high and 2% for 50 bond lengths, and 1% high and 13% for 53 coordination numbers. No formation energy or thermal conductivity was compared.", "properties": {"density": {"bar": "met", "least_change_taken_as_resolved": "12%"}, "Young's modulus": {"bar": "missed, with an error in a change of 21% (23% among films), against a bar of 11% and 64% for predicting no change", "least_change_taken_as_resolved": "26%"}, "refractive index": {"bar": "missed, with an error in a change of 4.1% among films, against a bar of 3.5% and 19% for predicting no change", "least_change_taken_as_resolved": "7%"}, "dielectric constant κ": {"bar": "missed, with an error in a change of 37% (45% among films), against a bar of 15% and 90% for predicting no change", "least_change_taken_as_resolved": "45%"}, "Tauc gap": {"bar": "missed, with an error in a change of 23%, against a bar of 9% and 39% for predicting no change", "least_change_taken_as_resolved": "26%"}, "mean bond length": {"bar": "missed, with an error in a change of 2.7% among films, against a bar of 2% and 22% for predicting no change", "least_change_taken_as_resolved": "4%"}, "mean coordination number": {"bar": "missed, with an error in a change of 13% (15% among films), against a bar of 10% and 69% for predicting no change", "least_change_taken_as_resolved": "17%"}}}, "caution": "Some of these results are doubtful; see the notes after them.", "atoms_in_the_cell": {"B": 6, "N": 16, "O": 47, "Si": 28, "Zr": 3}, "density_g_per_cm3": 2.695, "youngs_modulus_gpa": 107.482, "mean_coordination": 3.973, "mean_bond_length_angstrom": 1.676, "formation_energy_ev_per_atom": -2.406, "static_dielectric_constant": 5.547, "refractive_index": 1.674, "tauc_gap_ev": 4.947, "bulk_modulus_gpa": 68.031, "shear_modulus_gpa": 43.456, "electronic_dielectric_constant": 2.747, "hse06_gap_between_levels_at_gamma_ev": 4.29, "failures": [], "structure_from_the_learned_potential": {"cubic_cell_side_angstrom": 10.92, "positions_angstrom": {"B": [[10.32, 4.97, 6.814], [8.075, 5.987, 7.224], [3.997, 7.262, 7.939], [6.327, 4.163, 8.509], [3.851, 3.395, 1.978], [5.656, 7.383, 1.135]], "N": [[5.234, 2.707, 4.527], [7.328, 5.004, 7.868], [4.518, 1.599, 9.551], [5.056, 0.837, 6.543], [6.256, 2.788, 7.986], [2.22, 2.913, 5.341], [2.715, 6.654, 2.536], [9.652, 9.716, 2.857], [5.034, 6.959, 4.09], [8.852, 1.046, 3.391], [3.54, 9.205, 5.485], [4.105, 2.8, 0.71], [2.226, 0.39, 6.782], [4.605, 4.524, 2.588], [10.751, 1.578, 5.283], [7.804, 2.231, 5.655]], "O": [[6.103, 8.685, 5.956], [0.825, 5.1, 3.701], [0.603, 4.899, 6.219], [7.016, 9.64, 2.702], [1.05, 2.48, 7.765], [2.25, 5.81, 0.081], [6.346, 10.804, 8.582], [5.405, 0.377, 1.1], [7.301, 7.959, 9.852], [7.633, 10.189, 0.297], [1.284, 8.841, 6.893], [0.952, 5.04, 8.913], [9.286, 5.78, 6.516], [8.824, 1.443, 8.549], [3.161, 3.983, 9.307], [7.806, 7.429, 7.044], [2.785, 8.387, 0.315], [2.89, 0.154, 0.435], [9.06, 2.499, 0.951], [1.734, 9.859, 9.359], [4.654, 6.579, 0.688], [9.271, 3.391, 3.625], [8.901, 9.668, 9.054], [4.679, 8.312, 8.49], [6.671, 6.856, 1.911], [0.094, 7.335, 2.316], [5.623, 4.379, 9.677], [6.666, 0.227, 4.434], [0.43, 1.534, 1.695], [10.258, 0.492, 10.468], [8.456, 9.58, 5.207], [0.767, 9.665, 1.146], [3.47, 0.731, 4.43], [6.856, 4.971, 3.885], [5.512, 8.708, 0.876], [4.26, 6.896, 6.652], [10.814, 10.872, 7.874], [1.23, 9.999, 4.355], [6.919, 2.88, 2.368], [3.085, 5.253, 4.819], [3.032, 2.702, 2.828], [7.766, 7.256, 4.328], [10.005, 4.024, 7.841], [1.38, 7.441, 4.709], [9.549, 8.299, 0.419], [3.077, 6.594, 8.657], [0.1, 2.944, 10.217]], "Si": [[6.366, 10.013, 1.294], [1.641, 4.507, 5.007], [3.078, 6.925, 0.9], [4.201, 1.097, 0.27], [9.686, 0.186, 8.983], [4.431, 3.283, 10.017], [0.399, 3.533, 8.761], [4.683, 7.945, 5.466], [10.41, 8.742, 1.74], [1.248, 1.794, 6.276], [1.354, 10.197, 7.799], [2.411, 5.397, 9.461], [10.47, 1.866, 0.404], [7.669, 8.243, 5.564], [8.398, 8.976, 10.466], [6.598, 6.52, 3.496], [2.005, 9.766, 0.055], [3.528, 2.347, 4.343], [9.252, 2.111, 4.722], [1.807, 8.871, 5.33], [5.946, 3.741, 3.358], [8.089, 10.393, 3.703], [8.494, 2.509, 2.462], [1.173, 6.652, 3.289], [5.493, 1.243, 8.19], [3.86, 5.817, 3.494], [3.667, 10.919, 5.876], [6.219, 1.482, 5.306]], "Zr": [[6.515, 8.886, 8.287], [8.191, 2.947, 7.472], [0.087, 0.295, 3.281]]}}, "structure_relaxed_by_dft": {"cubic_cell_side_angstrom": 10.898, "positions_angstrom": {"B": [[10.309, 4.977, 6.801], [8.068, 6.003, 7.22], [3.97, 7.262, 7.924], [6.3, 4.182, 8.477], [3.842, 3.406, 1.971], [5.654, 7.374, 1.119]], "N": [[5.225, 2.697, 4.51], [7.301, 5.019, 7.832], [4.51, 1.601, 9.534], [5.047, 0.825, 6.522], [6.215, 2.806, 7.93], [2.22, 2.898, 5.336], [2.713, 6.635, 2.532], [9.631, 9.7, 2.85], [5.039, 6.952, 4.081], [8.838, 1.039, 3.373], [3.528, 9.174, 5.475], [4.082, 2.811, 0.703], [2.218, 0.38, 6.773], [4.607, 4.524, 2.582], [10.729, 1.566, 5.278], [7.792, 2.212, 5.639]], "O": [[6.1, 8.685, 5.941], [0.833, 5.065, 3.691], [0.621, 4.9, 6.218], [7.003, 9.602, 2.701], [1.044, 2.471, 7.753], [2.263, 5.758, 0.082], [6.333, 10.792, 8.573], [5.405, 0.402, 1.117], [7.269, 7.917, 9.843], [7.621, 10.162, 0.302], [1.28, 8.804, 6.9], [0.921, 5.041, 8.899], [9.288, 5.804, 6.514], [8.779, 1.443, 8.559], [3.155, 3.976, 9.24], [7.805, 7.45, 7.048], [2.751, 8.341, 0.295], [2.903, 0.135, 0.453], [9.038, 2.471, 0.935], [1.714, 9.852, 9.354], [4.655, 6.565, 0.669], [9.26, 3.384, 3.61], [8.862, 9.637, 9.033], [4.633, 8.331, 8.471], [6.675, 6.858, 1.902], [0.086, 7.298, 2.309], [5.617, 4.377, 9.668], [6.656, 0.222, 4.412], [0.45, 1.533, 1.686], [10.247, 0.469, 10.446], [8.462, 9.585, 5.208], [0.771, 9.649, 1.176], [3.459, 0.719, 4.413], [6.856, 4.968, 3.886], [5.483, 8.705, 0.876], [4.282, 6.88, 6.648], [10.771, 10.839, 7.848], [1.218, 9.972, 4.366], [6.911, 2.87, 2.365], [3.088, 5.247, 4.823], [3.025, 2.716, 2.828], [7.766, 7.259, 4.329], [9.971, 4.016, 7.811], [1.367, 7.411, 4.703], [9.542, 8.271, 0.409], [3.033, 6.594, 8.621], [0.107, 2.934, 10.198]], "Si": [[6.35, 10.001, 1.3], [1.648, 4.49, 5.007], [3.077, 6.892, 0.894], [4.195, 1.105, 0.275], [9.648, 0.178, 8.966], [4.417, 3.288, 9.988], [0.384, 3.527, 8.74], [4.686, 7.931, 5.457], [10.387, 8.712, 1.742], [1.243, 1.782, 6.265], [1.342, 10.173, 7.791], [2.393, 5.384, 9.426], [10.456, 1.851, 0.396], [7.671, 8.25, 5.566], [8.373, 8.938, 10.448], [6.606, 6.518, 3.487], [2.001, 9.742, 0.067], [3.522, 2.337, 4.335], [9.236, 2.099, 4.707], [1.798, 8.837, 5.333], [5.944, 3.74, 3.353], [8.084, 10.364, 3.69], [8.484, 2.497, 2.449], [1.17, 6.621, 3.281], [5.476, 1.253, 8.165], [3.864, 5.804, 3.494], [3.659, 10.888, 5.861], [6.212, 1.475, 5.291]], "Zr": [[6.486, 8.874, 8.286], [8.153, 2.939, 7.458], [0.106, 0.287, 3.264]]}}, "notes_on_the_results": {"known_limit": "Over the 6 cells of amorphous Si₇₅B₁₆Zr₉ oxynitride with 25% N, 3 of the 36 B atoms have only two neighbours. The learned potential's fast quench often leaves such atoms, so boron's coordination here, and the properties that depend on it, needn't be a real glass's."}, "run_times": ["melt and quench on the learned potential PET-MAD-S 1.6 (with VASP's single points, to correct its pressure), 6 runs (100 to 103 atoms): 4,434 to 6,835 s each on 4 vCPUs (AMD EPYC).", "r²SCAN+rVV10 relaxation in VASP, 6 runs (100 to 103 atoms): 289 to 398 s each on 16 vCPUs (AMD EPYC).", "r²SCAN response to a field in VASP, 4 runs (100 to 103 atoms): 878 to 1,930 s each on 16 vCPUs (AMD EPYC, Intel Xeon).", "r²SCAN+rVV10 force constants in VASP, 4 runs (100 to 103 atoms): 470 to 841 s each on 16 vCPUs (AMD EPYC, Intel Xeon).", "r²SCAN+rVV10 elastic constants in VASP, 5 runs (100 to 103 atoms): 698 to 1,059 s each on 16 vCPUs (AMD EPYC, Intel Xeon).", "HSE06 levels in VASP, 4 runs (100 to 103 atoms): 146 to 189 s each on 16 vCPUs (AMD EPYC, Intel Xeon).", "r²SCAN optical spectrum in VASP, 4 runs (100 to 103 atoms): 426 to 662 s each on 16 vCPUs (AMD EPYC, Intel Xeon).", "r²SCAN response to a field in VASP (again, by damped steps, as the Born charges had missed their sum rule) (100 atoms): 1,940 s on 16 vCPUs (AMD EPYC).", "r²SCAN+rVV10 elastic constants in VASP, with no result: 684 s on 16 vCPUs (Intel Xeon)."]}